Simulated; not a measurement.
{"formula": "CrO3", "space_group": "Ama2", "property": "surface energy and band edges", "of": {"face": "(1 0 0)", "termination": "half a plane of CrO2, with O at 1.42 Å beneath it as cut"}, "method": {"name": "r²SCAN+rVV10 on a slab, with HSE06 for the band edges that are marked so", "program": "dft", "known_error": "In our tests on ten faces, ionisation energies were on average 0.4 eV off in HSE06 and 0.8 in r²SCAN, and up to 1.1 and 1.7 too low (MgO), and seven faces' affinities 0.3 and 0.4 eV off on average, and up to 0.9 and 1.2; the surface energy is untested."}, "notes": ["The slab has no spin, so any moment that Cr would take up at the face is left out.", "Layers, chains or molecules can stay where the learned potential left them, with forces under the limit, so the outer atoms' moves are unsure.", "The cut leaves half of one plane on each side, and a face that ends in a whole plane can have very different values.", "The cut breaks 5.2 Cr–O (1.74 Å) bonds per nm², for the two new faces together.", "The slab is bare and stoichiometric. A learned potential (PET-OMat) chose its cut and starting positions, from which r²SCAN+rVV10 relaxed it, with its middle held. A reconstruction may have been missed.", "The remaining notes are on the crystal's structure and ground state.", "The gap in r²SCAN+rVV10 is typically 20 to 30% too narrow, by our tests."], "caution": "Some of these results are doubtful; see the notes after them.", "values": {"surface_energy_J_per_m2": 0.31, "ionisation_energy_eV": 8.8, "electron_affinity_eV": 6.55, "ionisation_energy_hse06_eV": 9.61, "electron_affinity_hse06_eV": 6.2, "gap_at_face_eV": 2.25, "tensile_surface_stress_averaged_over_directions_N_per_m": -0.3, "outer_atoms_move_out_from_slab_middle_A": {"Cr": -0.84, "O": {"least": -0.32, "greatest": 0.35}}}, "structure": {"cell": {"a": 5.684, "b": 8.253, "c": 4.683}, "sites": [["Cr", "4b", 0.25, 0.1033, 0], ["O", "4a", 0, 0, 0.1158], ["O", "4b", 0.25, 0.1192, 0.6679], ["O", "4b", 0.25, 0.2778, 0.1313]], "relaxed_in": "r²SCAN+rVV10", "starting_structure": "a calculated one from the Materials Project", "slab": {"atoms": 64, "thickness_A": 22.7, "surface_cell": {"a": 4.74, "b": 8.15, "gamma": 89.1}}}, "ground_state": {"method": "r²SCAN+rVV10", "program": "dft", "energy_above_hull_meV_per_atom": 43, "magnetic_order": "none"}, "notes_on_the_results": {"notes": ["Relaxing forms new Cr–O bonds of 1.75 Å in place of severed ones.", "It moves Cr atoms by up to 1.2 Å, so the values are of a face that has rearranged, and may no longer end as it was cut."]}, "run_times": {"this_property": ["The learned potential PET-OMat, first guess at the structure, which DFT may not use (8 atoms): 11 s on 4 vCPUs (AMD EPYC).", "The learned potential PET-OMat, screening and relaxations of candidate slabs, 5 runs (at most 128 atoms): from 91 s (1 face) to 7.4 min (12 faces) on 16 vCPUs (Intel Xeon), summing to 15 min.", "r²SCAN+rVV10 single point, 7 runs (cell with vacuum): from 11 s (48 atoms, 6 k-points) to 37 s (64 atoms, 15 k-points) on 16 vCPUs (AMD EPYC), summing to 3.1 min.", "r²SCAN+rVV10 single point, 7 runs: from 9 s (8 atoms, 132 k-points) to 36 s (24 atoms, 20 k-points, cell with vacuum) on 4 vCPUs (AMD EPYC), summing to 2.1 min.", "r²SCAN+rVV10 relaxation in a fixed cell, 4 runs (cell with vacuum): from 15 s (24 atoms, 12 k-points, 5 steps) to 50 s (64 atoms, 8 k-points, 7 steps) on 16 vCPUs (AMD EPYC), summing to 2.3 min.", "r²SCAN+rVV10 single point with band energies, 2 runs (cell with vacuum): 46 s (40 atoms, 20 k-points, bands at 28 k-points) and 86 s (64 atoms, 15 k-points, bands at 29 k-points) on 16 vCPUs (AMD EPYC).", "r²SCAN+rVV10 single point with band energies (8 atoms, 90 k-points, bands at 1 k-point): 9 s on 4 vCPUs (AMD EPYC).", "HSE06 single point with band energies (8 atoms, 90 k-points, bands at 2 k-points): 15 s on 16 vCPUs (AMD EPYC).", "HSE06 single point, 2 runs (cell with vacuum): 1.9 min (24 atoms, 9 k-points) and 19 min (48 atoms, 6 k-points) on 16 vCPUs (AMD EPYC).", "Together these used 12 vCPU-hours.", "These runs were for 5 cuts of its faces together."]}}